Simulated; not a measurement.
{"formula": "Cu3VS4", "space_group": "P-43m", "property": "the gap and the moments in a hybrid functional", "method": {"name": "a hybrid functional, starting from the crystal as relaxed in r²SCAN", "program": "dft", "settings": {"hybrid": "r2SCAN0"}, "run_in": "r²SCAN0", "as_run": ["The DFT code calculated the crystal as relaxed in r²SCAN, with no atom moved, in r²SCAN0, which has 25% exact exchange at every range, with the rest of exchange and correlation from r²SCAN."], "in_general": "Bands and any moments are made self-consistent in the hybrid from the ground state's magnetic order, with atoms held and without spin–orbit coupling. The less a crystal screens, the more exact exchange it needs. In our tests against 125 nonmagnetic solids' measured gaps, HSE06 was mostly nearer where PBE0 gave under 5 eV, which averaged 0.5 too wide. PBE0 was nearer above. Beyond 6.5 eV both fell short. The DFT code gives the levels and the moments, and our own scripts find the band edges among them."}, "notes": ["The DFT code calculated the crystal as relaxed in r²SCAN, with no atom moved, in r²SCAN0, which has 25% exact exchange at every range, with the rest of exchange and correlation from r²SCAN."], "structure": {"cell": {"a": 5.377}, "sites": [["Cu", "3c", 0, 0.5, 0.5], ["V", "1b", 0.5, 0.5, 0.5], ["S", "4e", 0.2634, 0.2634, 0.2634]], "relaxed_in": "r²SCAN", "starting_structure": "a measured one from the Crystallography Open Database"}, "values": {"band_gap_by_r²SCAN0_in_eV": 2.89}, "notes_on_the_results": {"notes": ["Band gap (r²SCAN0): 2.89 eV, indirect, from R to X. The least direct gap is 3.21 eV, at M. r²SCAN's own gap is 1.19 eV, and its least direct gap is 1.53 eV."]}, "run_times": {"this_calculation": ["r²SCAN0 single point with band energies (8 atoms, 5×5×5 k-mesh, bands at 5 k-points): 77 s on 16 vCPUs (Intel Xeon)."]}}